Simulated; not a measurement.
{"formula": "GaAl2P3", "space_group": "Cc", "property": "Seebeck coefficient against doping and temperature", "of": {"carriers": "holes"}, "method": {"name": "Boltzmann equation at a constant relaxation time, on r²SCAN's bands with spin–orbit coupling", "program": "The DFT code and BoltzTraP2 26.3.1"}, "notes": ["BoltzTraP2 interpolated the bands from 569 k-points that symmetry leaves distinct, and misses further points near the edges by about 1 meV.", "Each mass is that of one parabolic band with as many holes and the same conductivity or Seebeck coefficient.", "The values without an axis are for grains of all orientations side by side. In so low a symmetry the axes are the conductivity's principal ones, which are found anew at each doping and temperature.", "While one sign of carrier conducts, the coefficient depends on how the relaxation time changes with energy, and not on its length. The second set of values has scattering in proportion to the density of states, which in doped crystals missed measurements by more, nearly always falling short, and sometimes had the wrong sign.", "The highest power factor is sought among the dopings of 10¹⁷ to 10²¹ per cm³ that give the coefficient the carriers' own sign, and leave the Fermi level within 0.5 eV of the gap.", "Doping only moves the Fermi level in the static crystal's bands, which is crude at 10²¹ per cm³. Phonon drag and polarons are left out, and whether the crystal can be so doped or so heated isn't calculated.", "The remaining notes are on the crystal's structure and ground state.", "The gap in r²SCAN is typically 20 to 30% too narrow, by our tests."], "caution": "Some of these results are doubtful; see the notes after them.", "structure": {"cell": {"a": 6.702, "b": 11.606, "c": 6.701, "beta": 109.48}, "sites": [["Ga", "4a", 0, 0.083, 0], ["Al", "4a", 0.0002, 0.2499, 0.5001], ["Al", "4a", 0.4996, 0.0834, 0.5], ["P", "4a", 0.3749, 0.4168, 0.1252], ["P", "4a", 0.3752, 0.2503, 0.6251], ["P", "4a", 0.3749, 0.0834, 0.125]], "relaxed_in": "r²SCAN", "starting_structure": "a calculated one from the Alexandria database"}, "values": {"net_doping_per_cm3": [1e+18, 1e+19, 1e+20, 1e+21], "seebeck_coefficient_microvolt_per_K": {"300 K": [568, 372, 189, 57], "600 K": [666, 468, 274, 105], "900 K": [718, 520, 323, 141]}, "seebeck_coefficient_with_scattering_by_density_of_states_microvolt_per_K": {"300 K": [487, 295, 134, 37], "600 K": [604, 407, 220, 73], "900 K": [663, 465, 272, 102]}, "seebeck_coefficient_by_axis_microvolt_per_K": {"best conducting": {"300 K": [568, 372, 189, 57], "600 K": [666, 468, 274, 105], "900 K": [718, 520, 323, 141]}, "second": {"300 K": [569, 373, 190, 56], "600 K": [666, 468, 274, 104], "900 K": [718, 520, 324, 142]}, "third": {"300 K": [568, 372, 189, 57], "600 K": [666, 468, 274, 104], "900 K": [717, 519, 323, 140]}}, "conductivity_over_relaxation_time_1e18_per_ohm_m_s": {"300 K": [0.045, 0.45, 4.6, 46], "600 K": [0.046, 0.46, 4.6, 46], "900 K": [0.045, 0.45, 4.5, 44]}, "conductivity_over_relaxation_time_by_axis_1e18_per_ohm_m_s": {"best conducting": {"300 K": [0.046, 0.46, 4.6, 47], "600 K": [0.047, 0.47, 4.7, 46], "900 K": [0.046, 0.46, 4.6, 45]}, "second": {"300 K": [0.045, 0.45, 4.6, 46], "600 K": [0.046, 0.46, 4.6, 46], "900 K": [0.045, 0.45, 4.5, 45]}, "third": {"300 K": [0.044, 0.44, 4.5, 46], "600 K": [0.045, 0.45, 4.5, 45], "900 K": [0.045, 0.45, 4.5, 44]}}, "undoped_seebeck_coefficient_microvolt_per_K": {"900 K": -215}, "undoped_seebeck_coefficient_with_scattering_by_density_of_states_microvolt_per_K": {"900 K": -672}, "undoped_seebeck_coefficient_by_axis_microvolt_per_K": {"best conducting": {"900 K": -240}, "second": {"900 K": -216}, "third": {"900 K": -186}}, "undoped_conductivity_over_relaxation_time_1e18_per_ohm_m_s": {"900 K": 9.9e-05}, "undoped_conductivity_over_relaxation_time_by_axis_1e18_per_ohm_m_s": {"best conducting": {"900 K": 0.0001}, "second": {"900 K": 9.7e-05}, "third": {"900 K": 9.6e-05}}, "undoped_carriers_of_each_sign_per_cm3": {"900 K": 890000000000000.0}, "fermi_level_below_the_valence_band_top_eV": {"300 K": [-0.09, -0.03, 0.04, 0.2], "600 K": [-0.26, -0.14, -0.01, 0.19], "900 K": [-0.44, -0.26, -0.07, 0.17]}, "conductivity_mass_in_electron_masses": {"300 K": [0.63, 0.63, 0.62, 0.61], "600 K": [0.62, 0.62, 0.61, 0.62], "900 K": [0.62, 0.62, 0.62, 0.63]}, "seebeck_mass_in_electron_masses": {"300 K": [1.8, 1.8, 1.9, 1.9], "600 K": [1.9, 1.9, 1.9, 1.9], "900 K": [1.9, 1.9, 1.9, 1.9]}, "highest_power_factor_over_relaxation_time_1e10_W_per_m_K2_s": {"300 K": 19, "600 K": 52, "900 K": 88}, "doping_at_that_power_factor_per_cm3": {"300 K": 3e+20, "600 K": 6e+20, "900 K": 9e+20}, "seebeck_coefficient_at_that_power_factor_microvolt_per_K": {"300 K": 118, "600 K": 137, "900 K": 146}, "gap_of_these_bands_eV": 1.9}, "ground_state": {"method": "r²SCAN", "program": "dft", "energy_above_hull_meV_per_atom": 3, "magnetic_order": "none"}, "notes_on_the_results": {"notes": ["The bands have a gap of 1.90 eV, against a gap of 1.92 eV without spin–orbit coupling.", "Within 0.3 eV of their top, the valence bands have maxima at Γ (one valley, shared by 2 bands) and at Γ (one valley, 0.07 eV lower).", "The undoped values hang on the gap, and the coefficient above all on the assumption that electrons and holes have the same relaxation time. At 900 K they hold only for a perfect crystal, since a real one's defects can outnumber so few carriers. At 900 K the coefficient can be tens of μV/K off, since the sums count no state over 18 kT from the Fermi level. At 300 and 600 K the gap is too wide for the sums to give them."], "on_the_method": {"known_error": "In our only tests with gaps over 1 eV in r²SCAN, on three oxides and TiCoSb, whose gaps reach 2.2 eV, it fell short of all 14 measured coefficients, typically by a third."}}, "run_times": {"this_property": ["r²SCAN+SOC single point with band energies, 3 runs (12 atoms, 36 k-points): from 21 s (bands at 55 k-points) to 76 s (bands at 290 k-points) on 16 vCPUs (AMD EPYC), summing to 2.9 min.", "BoltzTraP2, band interpolation and Boltzmann transport (12 atoms, 20 bands, 569 irreducible k-points): 10 s on 4 vCPUs (AMD EPYC).", "BoltzTraP2, band interpolation and search for valleys (12 atoms, 20 bands, 569 irreducible k-points): 5 s on 4 vCPUs (AMD EPYC).", "Together these used 47 vCPU-minutes."]}}